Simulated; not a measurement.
{"formula": "NaVO(PO4)", "space_group": "Pnma", "property": "effective masses", "method": {"name": "r²SCAN+U without spin–orbit coupling or phonons, as the bare bands' conductivity masses, averaged over each edge's carriers at 300 K", "program": "The DFT code and BoltzTraP2 26.3.1"}, "notes": ["A carrier's mass is the harmonic mean over directions.", "The distance to the next band is the least at one k-point, among the states within 0.1 eV of the edge.", "The moments are held in their order, which a real crystal may have lost at 300 K. Another order, even of nearly the same energy, can halve or double a heavy mass.", "Values are capped at 50 mₑ. A heavier mass is only rough, and the interpolation's noise can make it far too light.", "These masses can depend strongly on the U, and with the same U two codes differed by a quarter in one of our tests. Real carriers in such a crystal may hop as small polarons, which are left out.", "Coordinates of k are in the reciprocal axes of the conventional cell.", "The remaining notes are on the crystal's structure and ground state.", "r²SCAN+U can choose the wrong magnetic order, or give one to a crystal that really has none.", "A U can give moments to a compound with one d electron that really has none, as it does the metal SrVO₃, and VO₂, whose ions really pair."], "caution": "Some of these results are doubtful; see the notes after them.", "structure": {"cell": {"a": 7.404, "b": 6.387, "c": 7.692}, "sites": [["Na", "4a", 0, 0, 0], ["V", "4c", 0.1726, 0.25, 0.2871], ["P", "4c", 0.3773, 0.25, 0.8933], ["O", "4c", 0.057, 0.25, 0.5081], ["O", "4c", 0.2168, 0.25, 0.022], ["O", "4c", 0.3925, 0.25, 0.3233], ["O", "8d", 0.1343, 0.5576, 0.2726]], "relaxed_in": "r²SCAN+U (U = 1 eV on V)", "starting_structure": "a calculated one from the Materials Project"}, "values": {"electron_mass_mₑ": 2.5, "electron_masses_by_direction_mₑ": {"along b": 1.7, "along a": 1.8, "along c": "over 50"}, "electron_density_of_states_mass_mₑ": 3.3, "effective_density_of_conduction_states_at_300_K_per_cm3": 1.5e+20, "conduction_bottom_at": "zone-boundary point k = (0, 0.5, 0.5)", "distance_to_the_next_conduction_band_of_its_spin_eV": 0.15, "hole_mass_mₑ": 18, "hole_masses_by_direction_mₑ": {"along b": 7.7, "along c": 39, "along a": "over 50"}, "hole_density_of_states_mass_mₑ": 16, "effective_density_of_valence_states_at_300_K_per_cm3": 1.7e+21, "valence_top_at": "near k = (0, 0, 0.42)", "distance_to_the_next_valence_band_of_its_spin_eV": 0.0}, "ground_state": {"method": "r²SCAN+U", "program": "dft", "energy_above_hull_meV_per_atom": 32, "magnetic_order": "antiferromagnetic"}, "notes_on_the_results": {"notes": ["Electrons, whose edge lies at the zone-boundary point k = (0, 0.5, 0.5): 1.69 mₑ along b, 1.75 along a and 54 along c, with a harmonic mean of 2.54. Their density-of-states mass, with all bands and valleys, is 3.29 mₑ. At the edge's own wavevector, the next band of its spin lies 0.26 eV higher. Among the states within 0.1 eV of the edge, that vertical distance falls to about 0.15 eV.", "Holes, whose edge lies at a point near k = (0, 0, 0.42): 7.65 mₑ along b, 39.1 along c and 110 along a, with a harmonic mean of 18.1. Their density-of-states mass, with all bands and valleys, is 16.3 mₑ. At the edge's own wavevector, the next band of its spin lies 0.03 eV lower. Among the states within 0.1 eV of the edge, that vertical distance falls to zero.", "The gap of these bands, 1.75 eV, is well under HSE06's, 3.34, but HSE06 can overstate the gaps of such compounds, so either may be the nearer.", "The remaining notes are on the crystal's structure and ground state.", "The crystal lies 32 meV per atom above another structure of this formula, a measured one (COD 8104522) in space group P2_1/c."], "on_the_method": {"known_error": "We have no test on magnets or on bands as narrow as its holes', whose masses depend strongly on the functional and the U, and whose real carriers often hop as small polarons."}}, "run_times": {"this_property": ["r²SCAN+U single point with band energies, 6 runs (32 atoms, 120 k-points, spin-polarised): from 31 s (bands at 1 k-point) to 2.9 min (bands at 223 k-points) on 16 vCPUs (AMD EPYC), summing to 11 min.", "BoltzTraP2, band interpolation and Boltzmann transport (32 atoms, 12 bands, 324 irreducible k-points): 7 s on 4 vCPUs (AMD EPYC).", "Together these used 2.9 vCPU-hours."]}}